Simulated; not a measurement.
{"formula": "CoMnTeO6", "space_group": "P4_2nm", "property": "relaxed structure and formation energy", "method": {"name": "r²SCAN+U (U = 2.3 eV on Co and 1.7 eV on Mn)", "program": "dft", "known_error": "On oxides and halides with a U in our tests, it missed measured formation enthalpies by 0.03 eV per atom and volumes by 1% on average. Its competing phases and elements may have used any of our builds. Put on one zero, their energies agreed within 0.13 meV per atom in nine of ten, but about one magnetic run in fifty ended in another state."}, "notes": ["A learned potential took the relaxation's first steps, and DFT finished it. No distortion of lower symmetry was looked for, except any that an order of spins or orbitals brings, so the crystal may be unstable against one.", "The values with spin–orbit coupling rest on a further run, with no atom moved and the spins started along c. All the others leave it out.", "The hull is built from a list of measured and predicted phases of these elements, in the same method. Most of those were relaxed by a learned potential and then loosely by DFT, which in a few left the potential's cell as it was.", "The energies of the metals with a U, and of O₂, F₂ and Cl₂, each have a shift that is fitted to measured formation enthalpies.", "A label such as O1 counts that element's sites, in the structure's order.", "The formation energy is relative to Co's fitted energy, Mn's fitted energy, trigonal Te and O₂'s fitted energy.", "Our list of phases has no other structure of this formula, so none was compared.", "In our tests on oxides, the gap in r²SCAN with a U missed measured ones by 0.5 eV on average, and was about as often too wide as too narrow.", "r²SCAN+U can choose the wrong magnetic order, or give one to a crystal that really has none."], "caution": "Some of these results are doubtful; see the notes after them.", "structure": {"cell": {"a": 4.555, "c": 9.032}, "sites": [["Co", "2a", 0, 0, 0], ["Mn", "2a", 0, 0, 0.3306], ["Te", "2a", 0, 0, 0.6674], ["O", "4c", 0.2012, 0.2012, 0.8258], ["O", "4c", 0.1997, 0.1997, 0.1737], ["O", "4c", 0.1871, 0.1871, 0.4979]], "relaxed_in": "r²SCAN+U (U = 2.3 eV on Co and 1.7 eV on Mn)", "before_relaxation": {"source": "a calculated one from the Alexandria database", "space_group": "P4_2nm", "cell": {"a": 4.622, "c": 8.963}, "sites": [["Co", "2a", 0, 0, 0], ["Mn", "2a", 0, 0, 0.3315], ["Te", "2a", 0, 0, 0.6685], ["O", "4c", 0.1865, 0.1865, 0.8372], ["O", "4c", 0.1946, 0.1946, 0.1653], ["O", "4c", 0.1962, 0.1962, 0.5017]]}}, "values": {"formation_energy_eV_per_atom": -1.458, "energy_above_hull_meV_per_atom": 0, "band_gap_eV": 0.5, "gap_is_direct": false, "least_direct_gap_eV": 0.59, "density_g_per_cm3": 5.98, "volume_Å3_per_atom": 10.41, "magnetic_order": "ferromagnetic", "kind_of_order_is_decided_in_this_method": true, "net_moment_μB_per_formula_unit": 6.0, "formation_energy_with_spin_orbit_eV_per_atom": -1.45, "band_gap_with_spin_orbit_eV": 0.5, "dimensions_of_bonding": 3, "is_polar": true, "nearest_neighbours_Å": {"Mn–O": 1.91, "Te–O": 1.93, "Co–O": 2.02}, "neighbours": {"Co": "6 O (2 at 2.02, 2 at 2.03 and 2 at 2.04 Å) [CoO₆ octahedron, angles 79 to 101°]", "Mn": "6 O (2 at 1.91 and 4 at 1.93 Å) [MnO₆ octahedron, angles 77 to 99°]", "Te": "6 O (2 at 1.93, 2 at 1.94 and 2 at 1.95 Å) [TeO₆ octahedron, angles 76 to 100°]", "O1": "1 Mn at 1.93 Å, 1 Te at 1.93 Å and 1 Co at 2.04 Å", "O2": "1 Mn at 1.91 Å, 1 Te at 1.94 Å and 1 Co at 2.03 Å", "O3": "1 Mn at 1.93 Å, 1 Te at 1.95 Å and 1 Co at 2.02 Å"}, "shortest_distances_of_other_pairs_Å": {"Co–Mn": 2.99}, "lowest_mixture_of_other_formulas": [{"formula": "CoTeO4", "space_group": "P2_1/c", "share_of_atoms": 0.667, "formation_energy_eV_per_atom": -1.258, "structure_is_from": "the Materials Project"}, {"formula": "MnO2", "space_group": "P4_2/mnm", "share_of_atoms": 0.333, "formation_energy_eV_per_atom": -1.836, "structure_is_from": "the Materials Project"}], "energy_above_that_mixture_meV_per_atom": -7}, "notes_on_the_results": {"notes": ["Through its 6 O, Co shares edges with 1 Mn and 1 Te, and corners with 4 Mn and 4 Te. Through its 6 O, Mn shares edges with 1 Co and 1 Te, and corners with 4 Co and 4 Te. Through its 6 O, Te shares edges with 1 Co and 1 Mn, and corners with 4 Co and 4 Mn.", "The relaxed crystal is itself among the listed phases, one from our own calculations.", "The gap depends on the magnetic order: on the k-points of the final runs in r²SCAN+U, an order with opposed spins at +15.7 meV per Co or Mn atom has a gap about 0.5 eV wider than the given order's.", "Occupations of the d shells' natural orbitals, out of 1 for each spin, with U = 2.3 eV on Co and 1.7 eV on Mn: Co, majority 1.00, 0.99 × 2, 0.97, 0.96 and minority 0.99, 0.97, 0.13 × 2, 0.05; Mn, majority 0.99 × 3, 0.54, 0.51 and minority 0.29, 0.27, 0.13, 0.11, 0.08.", "The electrons with a U may settle in several states, and this is the lowest that a search found in this cell.", "The band gap is indirect, from X to A. Both edges of the gap belong to the majority spin. The least direct gap within one spin lies at A."]}, "run_times": {"relaxation_and_ground_state": ["The learned potential PET-OMat, first guess at the structure, which DFT may not use (18 atoms): 12 s on 4 vCPUs (AMD EPYC).", "r²SCAN+U single point, 17 runs (18 atoms): from 13 s (32 k-points, spin-polarised, light settings) to 76 s (75 k-points, spin-polarised) on 4 vCPUs (AMD EPYC), summing to 9.7 min.", "r²SCAN+U single point, 13 runs (spin-polarised): from 16 s (36 atoms, 75 k-points, light settings) to 2.3 min (36 atoms, 128 k-points) on 16 vCPUs (AMD EPYC), summing to 11 min.", "r²SCAN+U search for the lowest filling of the orbitals, 3 runs (18 atoms, 18 k-points, spin-polarised, light settings): 17 to 98 s each on 4 vCPUs (AMD EPYC), summing to 3.1 min.", "r²SCAN+U relaxation, 6 runs (spin-polarised): from 28 s (18 atoms, 100 k-points, 6 steps) to 1.9 min (72 atoms, 36 k-points, 5 steps) on 16 vCPUs (AMD EPYC), summing to 6.2 min.", "r²SCAN+U single point with band energies, 2 runs (18 atoms, 256 k-points, spin-polarised): 27 s (bands at 7 k-points) and 36 s (bands at 72 k-points) on 16 vCPUs (AMD EPYC).", "r²SCAN+U single point with band energies (18 atoms, 64 k-points, bands at 18 k-points, spin-polarised): 31 s on 4 vCPUs (AMD EPYC).", "r²SCAN+U+SOC single point with band energies (18 atoms, 64 k-points, bands at 18 k-points): 87 s on 16 vCPUs (AMD EPYC).", "Together these used 6.1 vCPU-hours."]}}